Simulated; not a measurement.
{"formula": "Cd4ZnS5", "space_group": "R3m", "property": "surface energy and band edges", "of": {"face": "(1 1 -2 0)", "termination": "Cd4ZnS5, with Cd4ZnS5 at 2.04 Å beneath it as cut"}, "method": {"name": "r²SCAN on a slab, with HSE06 for the band edges that are marked so", "program": "dft", "known_error": "In our tests on ten faces, ionisation energies were on average 0.4 eV off in HSE06 and 0.8 in r²SCAN, and up to 1.1 and 1.7 too low (MgO), and seven faces' affinities 0.3 and 0.4 eV off on average, and up to 0.9 and 1.2; the surface energy is untested."}, "notes": ["The cut breaks 6.7 Cd–S (2.52 to 2.53 Å) and 1.7 Zn–S (2.44 Å) bonds per nm², for the two new faces together.", "The slab is bare and stoichiometric. A learned potential (PET-OMat) chose its cut and starting positions, from which r²SCAN relaxed it, with its middle held. A reconstruction may have been missed.", "The remaining notes are on the crystal's structure and ground state.", "The gap in r²SCAN is typically 20 to 30% too narrow, by our tests."], "values": {"surface_energy_J_per_m2": 0.43, "ionisation_energy_eV": 6.14, "electron_affinity_eV": 4.52, "ionisation_energy_hse06_eV": 6.51, "electron_affinity_hse06_eV": 4.32, "gap_at_face_eV": 1.62, "tensile_surface_stress_averaged_over_directions_N_per_m": 0.2, "outer_atoms_move_out_from_slab_middle_A": {"S": {"least": -0.23, "greatest": 0.24}, "Cd": {"least": -0.46, "greatest": -0.33}, "Zn": -0.71}}, "structure": {"cell": {"a": 4.078, "c": 50.371}, "sites": [["Cd", "3a", 0, 0, 0], ["Cd", "3a", 0, 0, 0.1963], ["Cd", "3a", 0, 0, 0.4019], ["Cd", "3a", 0, 0, 0.5981], ["Zn", "3a", 0, 0, 0.7988], ["S", "3a", 0, 0, 0.0503], ["S", "3a", 0, 0, 0.2465], ["S", "3a", 0, 0, 0.4524], ["S", "3a", 0, 0, 0.6484], ["S", "3a", 0, 0, 0.8449]], "relaxed_in": "r²SCAN", "starting_structure": "a calculated one from the Alexandria database", "slab": {"atoms": 80, "thickness_A": 16.3, "surface_cell": {"a": 7.06, "b": 16.95, "gamma": 82.0}}}, "ground_state": {"method": "r²SCAN", "program": "dft", "energy_above_hull_meV_per_atom": 24, "magnetic_order": "none"}, "run_times": {"this_property": ["The learned potential PET-OMat, first guess at the structure, which DFT may not use (10 atoms): 10 s on 4 vCPUs (AMD EPYC).", "The learned potential PET-OMat, screening and relaxations of candidate slabs, 5 runs (at most 128 atoms): from 48 s (1 face) to 3.5 min (14 faces) on 16 vCPUs, summing to 9.1 min.", "r²SCAN relaxation in a fixed cell (50 atoms, 3 k-points, cell with vacuum, 4 steps): 28 s on 16 vCPUs (AMD EPYC).", "r²SCAN relaxation in a fixed cell (80 atoms, 3 k-points, cell with vacuum, 4 steps): 5 s on one H100 GPU.", "r²SCAN single point, 14 runs: from 25 s (50 atoms, 6 k-points, cell with vacuum) to 9.1 min (90 atoms, 32 k-points, cell with vacuum) on 16 vCPUs (AMD EPYC), summing to 42 min.", "r²SCAN single point, 7 runs: from 9 s (10 atoms, 60 k-points) to 4.8 min (80 atoms, 6 k-points, cell with vacuum) on 4 vCPUs, summing to 7.2 min.", "r²SCAN single point, 3 runs (cell with vacuum): from 4 s (80 atoms, 5 k-points) to 13 s (90 atoms, 32 k-points) on one H100 GPU, summing to 23 s.", "r²SCAN single point with band energies (80 atoms, 6 k-points, bands at 17 k-points, cell with vacuum): 8 s on one H100 GPU.", "r²SCAN single point with band energies, 2 runs (10 atoms, bands at 1 k-point): 3 s (25 k-points) and 10 s (49 k-points) on 4 vCPUs (AMD EPYC).", "HSE06 single point (10 atoms, 49 k-points): 13 s on 16 vCPUs (AMD EPYC).", "HSE06 single point (50 atoms, 2 k-points, cell with vacuum): 16 min on 16 vCPUs (AMD EPYC).", "Together these used 19 vCPU-hours and 36 s of an H100.", "These runs were for 8 cuts of its faces together."]}}